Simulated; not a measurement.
{"formula": "Hf2ZrNi4Ge4", "space_group": "Immm", "property": "plasma frequency and Fermi velocity", "method": {"name": "r²SCAN", "program": "The DFT code and BoltzTraP2 26.3.1", "known_error": "In our tests on 28 metals, its plasma frequencies missed the measured ones by 13% in the median and were mostly too high, most of all in the magnets Fe and FeSn, at 1.7 and 2.6 times the measured."}, "notes": ["BoltzTraP2 interpolated the bands from 520 irreducible k-points. The sums over the Fermi surface are at 300 K, without spin–orbit coupling. The plasma frequency is Drude's, unscreened. All electrons are taken to have one mean free path λ, which isn't calculated. Correlations that make electrons heavier are left out."], "values": {"plasma_frequency_eV": 1.85, "rms_fermi_velocity_1e5_m_per_s": 2.56, "resistivity_times_mean_free_path_1e-16_ohm_m2": 49.1, "lowest_plasma_frequency_eV": 1.1, "highest_plasma_frequency_eV": 2.38, "resistivity_times_mean_free_path_along_best_axis_1e-16_ohm_m2": 35.1, "resistivity_times_mean_free_path_along_worst_axis_1e-16_ohm_m2": 74.1}, "structure": {"cell": {"a": 3.894, "b": 6.496, "c": 12.841}, "sites": [["Hf", "4i", 0, 0, 0.3718], ["Zr", "2b", 0, 0.5, 0.5], ["Ni", "8l", 0, 0.2, 0.1775], ["Ge", "4g", 0, 0.3019, 0], ["Ge", "4j", 0.5, 0, 0.2137]], "relaxed_in": "r²SCAN", "starting_structure": "a calculated one from the Open Quantum Materials Database"}, "ground_state": {"method": "r²SCAN", "program": "dft", "energy_above_hull_meV_per_atom": 0, "magnetic_order": "none"}, "notes_on_the_results": {"notes": ["The plasma frequency is 2.38 eV along a, 1.85 along b and 1.10 along c, with a root mean square of 1.85. On their own k-mesh, these sums have 0.30 states per eV and atom at the Fermi level.", "The resistivity times λ is 35.1 × 10⁻¹⁶ Ω m² along a, 52.5 along b and 74.1 along c, with a harmonic mean of 49.1."]}, "run_times": {"this_property": ["r²SCAN single point with band energies, 5 runs (11 atoms, 288 k-points): from 8 s (bands at 77 k-points) to 23 s (bands at 320 k-points) on 16 vCPUs (AMD EPYC), summing to 85 s.", "BoltzTraP2, band interpolation and Boltzmann transport, 3 runs (11 atoms): from 3 s (5 bands, 77 irreducible k-points) to 4 s (6 bands, 520 irreducible k-points) on 4 vCPUs (AMD EPYC), summing to 10 s.", "Together these used 23 vCPU-minutes."]}}